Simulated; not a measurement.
{"formula": "CsNbN2", "space_group": "Fd-3m", "property": "Bader charges", "method": {"name": "r²SCAN, with Bader's analysis of the density", "program": "our DFT code", "known_error": "In our tests on over 100 crystals, our DFT code's and VASP's mean charges of an element differed by 0.01 e in the median, and by about 0.3 e at most, in perchlorates, where our DFT code's match a calculation with all the electrons."}, "notes": ["A Bader charge is not an oxidation state: in a salt it's usually smaller, and in an alloy it also counts how the atoms share the space.", "Our own script averages the atoms' charges, and gives any maximum of the density on a bond between two like atoms of a non-metal or metalloid to those atoms.", "The remaining notes are on the crystal's structure and ground state.", "A real form can lie above another if it is made at high pressure or temperature. DFT can also misrank two forms, as r²SCAN puts rutile above anatase, and hcp Co above bcc.", "The gap in r²SCAN is typically 20 to 30% too narrow, by our tests."], "structure": {"origin_choice": 2, "cell": {"a": 8.894}, "sites": [["Cs", "8a", 0.125, 0.125, 0.125], ["Nb", "8b", 0.375, 0.375, 0.375], ["N", "16d", 0.5, 0.5, 0.5]], "relaxed_in": "r²SCAN", "starting_structure": "a calculated one from the Materials Project"}, "values": {"mean_charges_e": {"Cs": 0.81, "Nb": 2.35, "N": -1.58}, "mean_basin_volumes_Å3": {"Cs": 35.1, "Nb": 12.1, "N": 20.3}}, "ground_state": {"method": "r²SCAN", "program": "our DFT code", "energy_above_hull_meV_per_atom": 9, "magnetic_order": "none"}, "notes_on_the_results": {"notes": ["The remaining notes are on the crystal's structure and ground state.", "The crystal lies 9 meV per atom above another structure of this formula, one from the Materials Project in space group Pbca."]}, "run_times": {"this_property": ["Our DFT code, r²SCAN single point with Bader charges (8 atoms, 6×6×6 k-mesh): 7 s on 4 vCPUs (AMD EPYC)."]}}